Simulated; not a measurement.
{"formula": "Ti3Pd4Al", "space_group": "Pmma", "property": "electric field gradients and quadrupole couplings", "method": {"name": "r²SCAN", "program": "our DFT code", "known_error": "In our tests on 74 crystals, none a known magnet or with a U, 83 quadrupole couplings lay typically 10% from the measured ones, but small ones can be far off, and in four salts with nearly degenerate d orbitals Fe's Mössbauer splittings were mostly 1.6 to 3 times too large."}, "notes": ["The gradients are for atoms at rest. Vzz is the tensor's principal value of largest size. A coupling is the size of eQVzz/h, for the isotope's tabulated quadrupole moment Q (Stone, IAEA, INDC(NDS)-0833, 2021). A site's number counts its element's sites in the structure's order.", "The gradients are those of the magnetic state, whose order, uneven filling of the orbitals or slight distortion can give a site a gradient or an asymmetry that the structure's symmetry forbids. Where it makes a site's atoms differ, the largest is given. An NQR line leaves out the hyperfine field of that order, which would split it.", "The remaining notes are on the crystal's structure and ground state.", "r²SCAN can give a metal moments that are too large, or that the real one lacks, and can choose the wrong order."], "caution": "Some of these results are doubtful; see the notes after them.", "values": {"sites": {"Ti1": {"Vzz_1e21_V_per_m2": -2.29, "asymmetry": 0.22, "isotope": "49Ti", "quadrupole_coupling_size_MHz": 13.7, "highest_NQR_line_MHz": 2.92}, "Ti2": {"Vzz_1e21_V_per_m2": -0.14, "asymmetry": 0.66, "isotope": "49Ti", "quadrupole_coupling_size_MHz": 0.824, "highest_NQR_line_MHz": 0.168}, "Ti3": {"Vzz_1e21_V_per_m2": -1.62, "asymmetry": 0.52, "isotope": "49Ti", "quadrupole_coupling_size_MHz": 9.67, "highest_NQR_line_MHz": 2.01}, "Pd1": {"Vzz_1e21_V_per_m2": 3.08, "asymmetry": 0.08, "isotope": "105Pd", "quadrupole_coupling_size_MHz": 49.2, "highest_NQR_line_MHz": 14.7}, "Pd2": {"Vzz_1e21_V_per_m2": 1.9, "asymmetry": 0.62, "isotope": "105Pd", "quadrupole_coupling_size_MHz": 30.3, "highest_NQR_line_MHz": 8.54}, "Al": {"Vzz_1e21_V_per_m2": 0.41, "asymmetry": 0.92, "Vzz_axis": "at 43° to its shortest bond (to Pd)", "isotope": "27Al", "quadrupole_coupling_size_MHz": 1.44, "highest_NQR_line_MHz": 0.385}}}, "structure": {"cell": {"a": 9.107, "b": 5.675, "c": 4.719}, "sites": [["Ti", "2a", 0, 0, 0], ["Ti", "2e", 0.25, 0, 0.3992], ["Ti", "2f", 0.25, 0.5, 0.3988], ["Pd", "4h", 0, 0.2524, 0.5], ["Pd", "4k", 0.25, 0.2522, 0.8863], ["Al", "2b", 0, 0.5, 0]], "relaxed_in": "r²SCAN", "starting_structure": "a calculated one from the Alexandria database"}, "ground_state": {"method": "r²SCAN", "program": "our DFT code", "energy_above_hull_meV_per_atom": 42, "magnetic_order": "antiferromagnetic", "kind_of_order_is_decided_in_this_method": false}, "notes_on_the_results": {"notes": ["By Löwdin's projections, Al's p orbital along the axis of Vzz holds 0.87 electrons, and the two across it 0.89 each on average. These counts move charge from anions to cations, so they compare only between sites with like neighbours, and to about 0.03 electron. In our tests an imbalance of under 0.2 electron followed the gradient poorly.", "The gradient at Pd1 and Pd2 is what is left of large parts that cancel. In our repeats of gradients over 0.3 × 10²¹ V/m² that passed our other checks, our DFT code's and VASP's sizes differed by over a quarter at 3 of 36 sites of Pd and 12 of 55 of Pt.", "At Ti1, Ti2, Ti3, Pd1 and Pd2, a coarser mesh of k-points may change the gradient by up to a quarter, or by 0.04 × 10²¹ V/m² where it is small.", "Where the asymmetry is near 1, Vzz's sign and axis say little.", "The remaining notes are on the crystal's structure and ground state.", "The magnetic order is undecided, since the lowest states are too close to rank with confidence."]}, "run_times": {"this_property": ["Our DFT code, r²SCAN single point with electric field gradients, 2 runs (32 atoms, spin-polarised): 76 s (128 k-points) and 2.3 min (240 k-points) on 16 vCPUs (Intel Xeon).", "Our DFT code, r²SCAN single point (32 atoms, 192 k-points, spin-polarised): 2.4 min on 16 vCPUs (Intel Xeon).", "Together these used 95 vCPU-minutes."]}}